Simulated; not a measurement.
{"formula": "CoPS", "space_group": "P2_13", "property": "band gap under pressure", "method": {"name": "r²SCAN, from cells of slightly less and more volume with the shape and atoms relaxed, at 0 K", "program": "dft", "known_error": "In our tests of r²SCAN on nine mostly stiff crystals without moments, the gap's dE/d ln V was on average 1.0 eV from the measured one and its dE/dP 7 meV per GPa, though a soft crystal's error per GPa can be many times that."}, "notes": ["The remaining notes are on the crystal's structure and ground state.", "The gap in r²SCAN is typically 20 to 30% too narrow, by our tests."], "structure": {"cell": {"a": 5.405}, "sites": [["Co", "4a", 0.2526, 0.2526, 0.2526], ["P", "4a", 0.8645, 0.8645, 0.8645], ["S", "4a", 0.6348, 0.6348, 0.6348]], "relaxed_in": "r²SCAN", "starting_structure": "a calculated one from the Materials Project"}, "values": {"gap_slope_with_pressure_meV_per_GPa": 8.7, "gap_slope_with_log_volume_eV": -1.38, "least_direct_gap_slope_with_log_volume_eV": -1.69, "hydrostatic_bulk_modulus_GPa": 159}, "ground_state": {"method": "r²SCAN", "program": "dft", "energy_above_hull_meV_per_atom": 16, "band_gap_eV": 1.41, "magnetic_order": "none"}, "notes_on_the_results": {"notes": ["With 2% less and more volume (steps of 0.02 in ln V), and the shape and atoms relaxed, the pressure changes by +3.33 and −3.02 GPa, which is a bulk modulus of 159 GPa.", "The r²SCAN gap changes by +27 meV when squeezed and by −28 meV when stretched, so dE/d ln V is −1.38 eV and dE/dP is 8.7 meV per GPa.", "The least direct gap changes by +33 meV when squeezed and by −34 meV when stretched, so its dE/d ln V is −1.69 eV and its dE/dP is 10.6 meV per GPa.", "The remaining notes are on the crystal's structure and ground state.", "The crystal lies 16 meV per atom above another structure of this formula, one built by analogy with a form of FePS, in space group P2_1/c."]}, "run_times": {"this_property": ["r²SCAN relaxation in a fixed cell, 3 runs (12 atoms, 250 k-points): from 15 s (2 steps) to 24 s (4 steps) on 4 vCPUs (Intel Xeon), summing to 63 s.", "r²SCAN single point with band energies, 3 runs (12 atoms, 54 k-points): from 8 s (bands at 19 k-points) to 9 s (bands at 26 k-points) on 4 vCPUs (Intel Xeon), summing to 26 s.", "Together these used 5.9 vCPU-minutes."]}}